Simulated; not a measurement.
{"formula": "Nd2Hf2O5S2", "space_group": "I4/mmm", "property": "Bader charges", "method": {"name": "r²SCAN, with Bader's analysis of the density", "program": "our DFT code", "known_error": "In our tests on ten compounds of lanthanides with 4f in the core, our DFT code's charge on the lanthanide was 0.03 to 0.08 e higher than VASP's, and no other element's differed by more."}, "notes": ["Sites are numbered by element in the order of the structure's list, and are given only where an element's atoms differ by 0.05 e or more.", "A Bader charge is not an oxidation state: in a salt it's usually smaller, and in an alloy it also counts how the atoms share the space.", "Our own script averages the atoms' charges, and gives any maximum of the density on a bond between two like atoms of a non-metal or metalloid to those atoms.", "The values leave out spin–orbit coupling.", "The remaining notes are on the crystal's structure and ground state.", "Nd is calculated as trivalent, with its 4f electrons held in the core, so their moment and levels are left out. Its PAW file is pslibrary's, regenerated with an added f projector that was set by agreement with VASP.", "The gap in r²SCAN is usually too narrow, but the 4f levels that are left out, above all Pr's and Tb's, can really lie inside a wide gap, and make the real one narrower still.", "The ground state's values with spin–orbit coupling are our DFT code's without it, plus the changes that VASP finds in r²SCAN, since our DFT code can't add it with our PAW files that hold 4f electrons in the core."], "structure": {"cell": {"a": 3.983, "c": 23.953}, "sites": [["Nd", "4e", 0, 0, 0.3293], ["Hf", "4e", 0, 0, 0.0809], ["O", "2a", 0, 0, 0], ["O", "8g", 0, 0.5, 0.1037], ["S", "4e", 0, 0, 0.2053]], "relaxed_in": "r²SCAN", "starting_structure": "a calculated one from the Alexandria database"}, "values": {"mean_charges_e": {"Nd": 2.09, "Hf": 2.68, "O": -1.38, "S": -1.33}, "charges_of_unlike_sites_e": {"O1": -1.31, "O2": -1.39}, "mean_basin_volumes_Å3": {"Nd": 16.7, "Hf": 10.9, "O": 16.1, "S": 25.2}}, "ground_state": {"method": "r²SCAN", "program": "our DFT code", "energy_above_hull_meV_per_atom": 0, "magnetic_order_without_4f_moments": "none"}, "notes_on_the_results": {"notes": ["The basins leave out 2% of the cell, where the density is under 0.001 electrons per bohr³."]}, "run_times": {"this_property": ["Our DFT code, r²SCAN single point with Bader charges (11 atoms, 200 k-points): 24 s on 4 vCPUs (Intel Xeon)."]}}